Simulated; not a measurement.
{"formula": "LaMoO4F", "space_group": "C2/m", "property": "Bader charges", "method": {"name": "r²SCAN, with Bader's analysis of the density", "program": "our DFT code", "known_error": "In our tests on over 100 crystals, our DFT code's and VASP's mean charges of an element differed by 0.01 e in the median, and by about 0.3 e at most, in perchlorates, where our DFT code's match a calculation with all the electrons."}, "notes": ["Sites are numbered by element in the order of the structure's list, and are given only where an element's atoms differ by 0.05 e or more.", "A Bader charge is not an oxidation state: in a salt it's usually smaller, and in an alloy it also counts how the atoms share the space.", "Our own script averages the atoms' charges, and gives any maximum of the density on a bond between two like atoms of a non-metal or metalloid to those atoms.", "The remaining notes are on the crystal's structure and ground state.", "In a wide-gap oxide of Ti, V, Nb, Ta, Mo or W, the gap in r²SCAN is typically 0 to 15% below the measured edge of absorption, by our tests."], "structure": {"cell": {"a": 9.975, "b": 7.667, "c": 7.151, "beta": 107.74}, "sites": [["La", "4i", 0.2054, 0, 0.1101], ["Mo", "4i", 0.3501, 0, 0.7249], ["O", "4i", 0.2674, 0, 0.4719], ["O", "4i", 0.4671, 0, 0.2251], ["O", "8j", 0.2033, 0.3195, 0.157], ["F", "4i", 0.013, 0, 0.8248]], "relaxed_in": "r²SCAN", "starting_structure": "a calculated one from the Alexandria database"}, "values": {"mean_charges_e": {"La": 2.33, "Mo": 2.74, "O": -1.07, "F": -0.78}, "charges_of_unlike_sites_e": {"O1": -1.03, "O2": -1.04, "O3": -1.11}, "mean_basin_volumes_Å3": {"La": 18.1, "Mo": 11.4, "O": 18.1, "F": 17.7}}, "ground_state": {"method": "r²SCAN", "program": "our DFT code", "energy_above_hull_meV_per_atom": 29, "magnetic_order": "none"}, "notes_on_the_results": {"notes": ["The basins leave out 8% of the cell, where the density is under 0.001 electrons per bohr³.", "The remaining notes are on the crystal's structure and ground state.", "Another structure of this formula, one built by analogy with a form of SmMoO₄F, in space group P2_1/c, lies 19 meV per atom below the crystal."]}, "run_times": {"this_property": ["Our DFT code, r²SCAN single point with Bader charges (14 atoms, 144 k-points): 31 s on 4 vCPUs (AMD EPYC)."]}}